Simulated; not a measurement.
{"formula": "TaON", "space_group": "P2_1/c", "property": "Seebeck coefficient against doping and temperature", "of": {"carriers": "electrons"}, "method": {"name": "Boltzmann equation at a constant relaxation time, on HSE06's bands with spin–orbit coupling, as our own script fitted them to its levels and r²SCAN's", "program": "Our DFT code and BoltzTraP2 26.3.1", "known_error": "In our only tests with gaps over 1 eV in r²SCAN, on three oxides and TiCoSb, whose gaps reach 2.2 eV, it fell short of all 14 measured coefficients, typically by a third."}, "notes": ["BoltzTraP2 interpolated the bands from 453 k-points that symmetry leaves distinct, and misses further points near the edges by about 1 meV.", "Each mass is that of one parabolic band with as many electrons and the same conductivity or Seebeck coefficient.", "The values without an axis are for grains of all orientations side by side. In so low a symmetry the axes are the conductivity's principal ones, which are found anew at each doping and temperature.", "While one sign of carrier conducts, the coefficient depends on how the relaxation time changes with energy, and not on its length. The second set of values has scattering in proportion to the density of states, which in doped crystals missed measurements by more, nearly always falling short, and sometimes had the wrong sign.", "Doping only moves the Fermi level in the static crystal's bands, which is crude at 10²¹ per cm³. Phonon drag and polarons are left out, and whether the crystal can be so doped or so heated isn't calculated.", "The remaining notes are on the crystal's structure and ground state.", "The gap in r²SCAN is typically 20 to 30% too narrow, by our tests."], "caution": "The crystal's structure or ground state is in some doubt; see the notes after the results.", "structure": {"cell": {"a": 4.971, "b": 5.035, "c": 5.186, "beta": 99.63}, "sites": [["Ta", "4e", 0.2069, 0.0453, 0.2839], ["O", "4e", 0.4378, 0.1742, 0.653], ["N", "4e", 0.0558, 0.744, 0.5211]], "relaxed_in": "r²SCAN", "starting_structure": "a measured one from the Crystallography Open Database"}, "values": {"net_doping_per_cm3": [1e+18, 1e+19, 1e+20, 1e+21], "seebeck_coefficient_microvolt_per_K": {"300 K": [-477, -283, -116, -53], "600 K": [-585, -389, -207, -100], "900 K": [-668, -470, -282, -142]}, "seebeck_coefficient_with_scattering_by_density_of_states_microvolt_per_K": {"300 K": [-421, -228, -68, 2], "600 K": [-510, -313, -129, -9], "900 K": [-570, -372, -181, -34]}, "seebeck_coefficient_by_axis_microvolt_per_K": {"best conducting": {"300 K": [-479, -284, -118, -48], "600 K": [-586, -389, -206, -86], "900 K": [-659, -462, -272, -123]}, "second": {"300 K": [-478, -284, -116, -51], "600 K": [-585, -388, -205, -102], "900 K": [-669, -471, -283, -162]}, "third": {"300 K": [-474, -280, -112, -64], "600 K": [-585, -388, -208, -119], "900 K": [-678, -481, -295, -147]}}, "conductivity_over_relaxation_time_1e18_per_ohm_m_s": {"300 K": [0.03, 0.3, 2.8, 19], "600 K": [0.026, 0.26, 2.5, 18], "900 K": [0.022, 0.22, 2.1, 17]}, "conductivity_over_relaxation_time_by_axis_1e18_per_ohm_m_s": {"best conducting": {"300 K": [0.037, 0.36, 3.4, 25], "600 K": [0.032, 0.32, 3.1, 23], "900 K": [0.027, 0.27, 2.5, 19]}, "second": {"300 K": [0.028, 0.28, 2.6, 17], "600 K": [0.024, 0.24, 2.3, 16], "900 K": [0.02, 0.2, 2.0, 15]}, "third": {"300 K": [0.026, 0.25, 2.3, 16], "600 K": [0.022, 0.22, 2.0, 16], "900 K": [0.019, 0.19, 1.8, 15]}}, "fermi_level_above_the_conduction_band_bottom_eV": {"300 K": [-0.08, -0.02, 0.08, 0.28], "600 K": [-0.22, -0.1, 0.04, 0.26], "900 K": [-0.39, -0.21, -0.02, 0.22]}, "conductivity_mass_in_electron_masses": {"300 K": [0.94, 0.94, 1.0, 1.5], "600 K": [1.1, 1.1, 1.1, 1.5], "900 K": [1.3, 1.3, 1.3, 1.7]}, "seebeck_mass_in_electron_masses": {"300 K": [0.88, 0.89, 0.92, 1.8], "600 K": [1.0, 1.0, 1.1, 1.8], "900 K": [1.3, 1.3, 1.4, 1.9]}, "highest_power_factor_over_relaxation_time_1e10_W_per_m_K2_s": {"300 K": 5.5, "600 K": 18, "900 K": 34}, "doping_at_that_power_factor_per_cm3": {"300 K": 1e+21, "600 K": 1e+21, "900 K": 1e+21}, "seebeck_coefficient_at_that_power_factor_microvolt_per_K": {"300 K": -53, "600 K": -100, "900 K": -142}, "with_a_coefficient_of_at_least_100_microvolt_per_K": {"highest_power_factor_over_relaxation_time_1e10_W_per_m_K2_s": {"300 K": 3.7}, "doping_at_that_power_factor_per_cm3": {"300 K": 8e+19}, "seebeck_coefficient_at_that_power_factor_microvolt_per_K": {"300 K": -129}}, "gap_of_these_bands_eV": 3.13}, "ground_state": {"method": "r²SCAN", "program": "our DFT code", "energy_above_hull_meV_per_atom": 0, "magnetic_order": "none"}, "notes_on_the_results": {"notes": ["The bands are r²SCAN's, corrected by a fit to HSE06's own levels at 48 k-points. Near the edges the fit misses a point that is left out of it by about 4 meV, on average.", "The bands have a gap of 3.13 eV, against a gap of 2.33 eV in r²SCAN with spin–orbit coupling.", "Within 0.3 eV of their bottom, the conduction bands have minima at the zone-boundary point k = (0.5, 0, 0) (one valley) and at Γ (one valley, 0.23 eV higher). Here k is in the reciprocal axes of the conventional cell. Valleys with a barrier of under 15 meV between them count as one.", "The highest power factor is sought among the dopings of 10¹⁷ to 10²¹ per cm³ that give the coefficient the carriers' own sign, and leave the Fermi level within 0.5 eV of the gap. At 300, 600 and 900 K it is still rising at one of those limits. At 300 K its coefficient is under 100 μV/K in size, so the carriers' own conduction of heat would leave a poor thermoelectric.", "The remaining notes are on the crystal's structure and ground state.", "Only estimates put some other structures of this formula higher, so one may still be lower. They rest partly on a stored DFT result in ABINIT's r²SCAN, shifted by a fit to the scale of our DFT code's r²SCAN, and partly on a structure that a learned potential relaxed, and DFT didn't."]}, "run_times": {"this_property": ["Our DFT code, r²SCAN+SOC single point with band energies, 8 runs (12 atoms, 80 k-points): from 12 s (bands at 14 k-points) to 49 s (bands at 99 k-points) on 16 vCPUs, summing to 4.1 min.", "Gaussian-process model of a hybrid's correction to the bands, 3 runs: 2 s each on 4 vCPUs (Intel Xeon), summing to 6 s.", "Our DFT code, HSE06+SOC single point with band energies, 2 runs (12 atoms, 36 k-points, light settings): 3.5 min (bands at 15 k-points) and 5.9 min (bands at 19 k-points) on 16 vCPUs (AMD EPYC).", "BoltzTraP2, band interpolation and Boltzmann transport (12 atoms, 10 bands, 453 irreducible k-points): 7 s on 4 vCPUs (Intel Xeon).", "BoltzTraP2, band interpolation and search for valleys (12 atoms, 10 bands, 453 irreducible k-points): 4 s on 4 vCPUs (Intel Xeon).", "Together these used 3.6 vCPU-hours."]}}